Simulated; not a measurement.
{"formula": "MoCoGa", "space_group": "I4mm", "property": "optical response and colour of a metal", "method": {"name": "r²SCAN", "program": "dft", "known_error": "In our tests on 21 metals, its reflectance near 633 nm missed the measured one by 4 percentage points in the median, but by 19 to 28 in copper, TiN and AuAl₂, and in an earlier test by 38 in VN."}, "notes": ["The spectrum is that of independent particles, without local fields or spin–orbit coupling. The free electrons' damping isn't calculated, but taken as 0.1 eV. The transitions between bands are smeared by 0.1 eV, and their lifetimes, which would smooth peaks and dips, are left out.", "A reflectance is a flat surface's at normal incidence, and the colour is that of its mirror reflection in daylight. They and ε are means over polarisations. The film is free-standing and has that mean ε, and the sunlight is AM1.5G. The sphere is far smaller than the wavelength, and a value for a range is a mean over photon energy. The dip is the lowest clear local minimum from 390 to 750 nm, and its place is only rough.", "These are the figures of the magnetic order that is given, and can change much with that order. The plasma energy and colour can be far off if the moments are false.", "The lowest plasmon is taken as the first energy at which ε₁ rises through zero with an ε₂ under 2, or under 5 if that zero is sharp. The strongest peak of energy loss can lie far higher. Over 8 eV ε₁ often grazes zero, so the plasmon can be many eV wide, and another zero could have counted. Its energy hasn't been tested against measurement.", "The remaining notes are on the crystal's structure and ground state.", "r²SCAN puts the magnetic metals Cr, Fe and Co too low in energy beside many of their compounds, so one that has been made can seem unstable, most of all where that element is among its competing phases.", "r²SCAN can give a metal moments that are too large, or that the real one lacks, and can choose the wrong order."], "structure": {"cell": {"a": 2.813, "c": 9.968}, "sites": [["Mo", "2a", 0, 0, 0], ["Co", "2a", 0, 0, 0.3374], ["Ga", "2a", 0, 0, 0.691]], "relaxed_in": "r²SCAN", "starting_structure": "a calculated one from the Alexandria database"}, "values": {"unscreened_plasma_energy_of_free_electrons_eV": 4.41, "least_unscreened_plasma_energy_over_polarisations_eV": 3.29, "polarisation_of_plasmon_and_onset": "across c", "lowest_plasmon_eV": 20.63, "interband_onset_eV": null, "reflectance_percent": {"450 nm": 55, "550 nm": 58, "633 nm": 58, "650 nm": 59}, "permittivity_at_633_nm": {"ε1": 5.1, "ε2": 31}, "dip_in_reflectance": {"wavelength_nm": 460, "reflectance_percent": 54}, "interband_ε2": {"0.5 eV": 32, "0.75 eV": 26, "1 eV": 27, "1.25 eV": 29, "1.5 eV": 38, "2 eV": 30, "3 eV": 26, "5 eV": 11}, "colour_CIELAB": {"L*": 81, "a*": 0, "b*": 2, "C*": 2}, "sunlight_absorbed_by_an_opaque_piece_percent": 42, "daylight_through_a_10_nm_film_percent": 15, "width_of_hyperbolic_range_eV": 0.0, "absorption_of_a_small_sphere_in_water_um2_per_um3": {"400 to 700 nm": 9.0, "700 to 1350 nm": 3.2}, "mean_interband_ε2_from_800_to_2500_nm": 29}, "ground_state": {"method": "r²SCAN", "program": "dft", "energy_above_hull_meV_per_atom": 103, "magnetic_order": "antiferromagnetic"}, "notes_on_the_results": {"notes": ["The free electrons' plasma energy is 4.41 eV (4.9 across c and 3.3 along c). The plasmon is given for light polarised across c, where the crystal conducts best. That polarisation's ε₁ first rises through zero at 0.74 eV, but with an ε₂ of 20 that is too damped to count as a plasmon. The lowest zero that is sharp, or has little loss, is the plasmon at 20.63 eV.", "Up to 8 eV, the mean ε₂ of the transitions between bands has local peaks of 35 at 0.4 eV and 39 at 1.5 eV. For light polarised across c, the ε₂ of the transitions between bands is already over 1 at 0.3 eV, the lowest energy that is looked at, so no onset is given. A clear window, in which it stays under 1 just above the plasmon, is looked for only where the plasmon lies under 5 eV.", "At 633 nm, depending on the polarisation, it reflects 62% across c and 52% along c, a contrast of 10 points.", "The absorption of a small sphere of it in water has no strong, clear peak between 0.5 and 5 eV, but rises to 50 μm² per μm³ by 5 eV. The sphere's plasmon needs ε₁ near −3.5 and a small ε₂.", "From 2.10 eV to 2.60 eV, ε₁ is negative for one polarisation and positive for another, and that is the widest of several such stretches. But to count as hyperbolic it has to be larger in size than ε₂ in both, and no such range is 0.05 eV wide. Within that stretch it comes nearest at 2.28 eV, where ε is −2.8 + 28i across c and 12 + 25i along c."]}, "run_times": {"this_property": ["r²SCAN single point with independent-particle optics (6 atoms, 1,176 k-points, 588-point k-mesh for the optics, 91 bands, k·p interpolation between the k-points, spin-polarised): 2.8 min on 4 vCPUs (AMD EPYC)."]}}